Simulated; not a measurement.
{"formula": "WO3", "space_group": "P4/ncc", "property": "effective masses", "method": {"name": "r²SCAN without spin–orbit coupling or phonons, as the bare bands' conductivity masses, averaged over each edge's carriers at 300 K", "program": "The DFT code and BoltzTraP2 26.3.1", "known_error": "In our tests against HSE06 with spin–orbit coupling, r²SCAN's mean masses were 8% off for the electrons of 12 semiconductors and 13% off for the holes of nine, which were mostly too light."}, "notes": ["A carrier's mass is the harmonic mean over directions.", "The distance to the next band is the least at one k-point, among the states within 0.1 eV of the edge.", "Spin–orbit coupling on its heavy atoms can change the masses markedly.", "Values are capped at 50 mₑ. A heavier mass is only rough, and the interpolation's noise can make it far too light.", "Coordinates of k are in the reciprocal axes of the conventional cell.", "The remaining notes are on the crystal's structure and ground state.", "The gap in r²SCAN is typically 20 to 30% too narrow, by our tests."], "caution": "The crystal's structure or ground state is in some doubt; see the notes after the results.", "structure": {"origin_choice": 2, "cell": {"a": 5.221, "c": 7.946}, "sites": [["W", "4c", 0.25, 0.25, 0.2141], ["O", "4c", 0.25, 0.25, 0.4952], ["O", "8f", 0.0442, 0.9558, 0.25]], "relaxed_in": "r²SCAN", "starting_structure": "a calculated one from the Materials Project"}, "values": {"electron_mass_mₑ": 0.32, "electron_masses_by_direction_mₑ": {"in the ab plane": 0.21, "along c": "over 50"}, "electron_density_of_states_mass_mₑ": 1.5, "effective_density_of_conduction_states_at_300_K_per_cm3": 4.6e+19, "conduction_bottom_at": "Γ", "distance_to_the_next_conduction_band_eV": 0.0, "hole_mass_mₑ": 2.5, "hole_masses_by_direction_mₑ": {"in the ab plane": 4.5, "along c": 1.4}, "hole_density_of_states_mass_mₑ": 12, "effective_density_of_valence_states_at_300_K_per_cm3": 1e+21, "valence_top_at": "near k = (0.28, 0.28, 0)", "distance_to_the_next_valence_band_eV": 0.0}, "measured": ["Measured on WO3 (P21/c): electron mass 0.9 m_e (298 K, approximate value)."], "ground_state": {"method": "r²SCAN", "program": "dft", "energy_above_hull_meV_per_atom": 5, "magnetic_order": "none"}, "notes_on_the_results": {"notes": ["Electrons, whose edge lies at Γ: 0.21 mₑ in the ab plane and 570 along c, with a harmonic mean of 0.32. Their density-of-states mass, with all bands and valleys, is 1.49 mₑ. At the edge's own wavevector, the next band lies 0.01 eV higher. Among the states within 0.1 eV of the edge, that vertical distance falls to zero.", "The valence band comes within 0.02 eV of its top at Γ too.", "The remaining notes are on the crystal's structure and ground state.", "The crystal lies 5 meV per atom above another structure of this formula, a measured one (COD 2106293) in space group P-1."]}, "run_times": {"this_property": ["r²SCAN single point with band energies, 2 runs (16 atoms, 36 k-points): 4 s (bands at 1 k-point) and 19 s (bands at 39 k-points) on 4 vCPUs.", "r²SCAN single point with band energies, 5 runs (16 atoms, 36 k-points): from 7 s (bands at 202 k-points) to 22 s (bands at 320 k-points) on 16 vCPUs, summing to 66 s.", "BoltzTraP2, band interpolation and Boltzmann transport (16 atoms, 8 bands, 700 irreducible k-points): 17 s on 4 vCPUs (Intel Xeon).", "Together these used 20 vCPU-minutes."]}}